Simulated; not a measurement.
{"formula": "V6O7F5", "space_group": "C2", "property": "electric field gradients and quadrupole couplings", "method": {"name": "r²SCAN+U (U = 1 eV on V)", "program": "dft", "known_error": "In our tests on 74 crystals, none a known magnet or with a U, 83 quadrupole couplings lay typically 10% from the measured ones, but small ones can be far off, and in four salts with nearly degenerate d orbitals Fe's Mössbauer splittings were mostly 1.6 to 3 times too large."}, "notes": ["The gradients are for atoms at rest. Vzz is the tensor's principal value of largest size. A coupling is the size of eQVzz/h, for the isotope's tabulated quadrupole moment Q (Stone, IAEA, INDC(NDS)-0833, 2021). A site's number counts its element's sites in the structure's order.", "The gradients are those of the magnetic state, whose order, uneven filling of the orbitals or slight distortion can give a site a gradient or an asymmetry that the structure's symmetry forbids. Where it makes a site's atoms differ, the largest is given. An NQR line leaves out the hyperfine field of that order, which would split it.", "The remaining notes are on the crystal's structure and ground state.", "r²SCAN+U can choose the wrong magnetic order, or give one to a crystal that really has none."], "caution": "Some of these results are doubtful; see the notes after them.", "structure": {"cell": {"a": 6.65, "b": 6.371, "c": 9.13, "beta": 90.22}, "sites": [["V", "2a", 0, 0, 0], ["V", "2b", 0, 0.5324, 0.5], ["V", "4c", 0.0079, 0.0305, 0.3256], ["V", "4c", 0.0283, 0.5322, 0.8244], ["O", "2a", 0, 0.7095, 0], ["O", "4c", 0.0067, 0.3341, 0.6608], ["O", "4c", 0.007, 0.7306, 0.6595], ["O", "4c", 0.1874, 0.029, 0.166], ["F", "2a", 0, 0.3206, 0], ["F", "4c", 0.1956, 0.0329, 0.5022], ["F", "4c", 0.2083, 0.0219, 0.8344]], "relaxed_in": "r²SCAN+U (U = 1 eV on V)", "starting_structure": "a calculated one from the Materials Project"}, "values": {"sites": {"V1": {"Vzz_1e21_V_per_m2": -3.82, "asymmetry": 0.25, "Vzz_axis": "at 90° to its shortest bond (to O)", "isotope": "51V", "quadrupole_coupling_size_MHz": 4.81, "highest_NQR_line_MHz": 1.02}, "V2": {"Vzz_1e21_V_per_m2": -1.53, "asymmetry": 0.57, "Vzz_axis": "along b", "isotope": "51V", "quadrupole_coupling_size_MHz": 1.92, "highest_NQR_line_MHz": 0.398}, "V3": {"Vzz_1e21_V_per_m2": 4.47, "asymmetry": 0.24, "Vzz_axis": "at 23° to its shortest bond (to O)", "isotope": "51V", "quadrupole_coupling_size_MHz": 5.62, "highest_NQR_line_MHz": 1.2}, "V4": {"Vzz_1e21_V_per_m2": -7.62, "asymmetry": 0.74, "Vzz_axis": "along c", "isotope": "51V", "quadrupole_coupling_size_MHz": 9.58, "highest_NQR_line_MHz": 1.93}, "O1": {"Vzz_1e21_V_per_m2": -1.57, "asymmetry": 0.3, "isotope": "17O", "quadrupole_coupling_size_MHz": 0.972, "highest_NQR_line_MHz": 0.287}, "O2": {"Vzz_1e21_V_per_m2": -1.67, "asymmetry": 0.91, "isotope": "17O", "quadrupole_coupling_size_MHz": 1.03, "highest_NQR_line_MHz": 0.277}, "O3": {"Vzz_1e21_V_per_m2": 1.7, "asymmetry": 0.92, "isotope": "17O", "quadrupole_coupling_size_MHz": 1.05, "highest_NQR_line_MHz": 0.282}, "O4": {"Vzz_1e21_V_per_m2": 1.96, "asymmetry": 0.79, "isotope": "17O", "quadrupole_coupling_size_MHz": 1.21, "highest_NQR_line_MHz": 0.332}, "F1": {"Vzz_1e21_V_per_m2": -6.59, "asymmetry": 0.27}, "F2": {"Vzz_1e21_V_per_m2": -8.75, "asymmetry": 0.45}, "F3": {"Vzz_1e21_V_per_m2": -7.79, "asymmetry": 0.64}}}, "ground_state": {"method": "r²SCAN+U", "program": "dft", "energy_above_hull_meV_per_atom": 29, "magnetic_order": "ferromagnetic"}, "notes_on_the_results": {"notes": ["By Löwdin's projections, V1's d orbitals hold 3.23 electrons, and dxy + dx²−y² − (dxz + dyz)/2 − dz² is −0.30, with z along the axis of Vzz; V3's d orbitals hold 3.22 electrons, and dxy + dx²−y² − (dxz + dyz)/2 − dz² is +0.16, with z along the axis of Vzz; V4's d orbitals hold 3.22 electrons, and dxy + dx²−y² − (dxz + dyz)/2 − dz² is −0.32, with z along the axis of Vzz. These counts move charge from anions to cations, so they compare only between sites with like neighbours, and to about 0.03 electron. A positive imbalance makes Vzz more positive, but uneven p orbitals, which aren't counted, often outweigh it.", "At O1, O2, O3, O4, F1, F2 and F3, a coarser mesh of k-points may change the gradient by up to a quarter, or by 0.04 × 10²¹ V/m² where it is small.", "Where the asymmetry is near 1, Vzz's sign and axis say little.", "The remaining notes are on the crystal's structure and ground state.", "The electrons with a U may settle in several states, and this is the lowest that a search found in this cell.", "The crystal comes out as a metal with its U, which suits insulators: a U favours moments, and an order of charges or orbitals that would open a gap can be missed."]}, "run_times": {"this_property": ["r²SCAN+U single point with electric field gradients, 2 runs (18 atoms, spin-polarised): 2.2 min (486 k-points) and 3.4 min (980 k-points) on 16 vCPUs (AMD EPYC).", "r²SCAN+U single point (18 atoms, 512 k-points, spin-polarised): 2.4 min on 16 vCPUs (AMD EPYC).", "Together these used 2.1 vCPU-hours."]}}